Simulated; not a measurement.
{"formula": "ScNiRh4In2", "space_group": "P4/mmm", "property": "altermagnetism and spin splitting", "method": {"name": "r²SCAN", "program": "dft", "known_error": "Its classing of a given order agreed with a second analysis for all 137 antiferromagnets in our tests, so it is as sure as the calculated order and structure."}, "notes": ["The remaining notes are on the crystal's structure and ground state.", "r²SCAN can give a metal moments that are too large, or that the real one lacks, and can choose the wrong order."], "values": {"is_altermagnet": false, "largest_spin_moment_within_a_sphere_μB": 1.13}, "structure": {"cell": {"a": 4.423, "c": 6.299}, "sites": [["Sc", "1a", 0, 0, 0], ["Ni", "1d", 0.5, 0.5, 0.5], ["Rh", "4i", 0, 0.5, 0.2617], ["In", "1b", 0, 0, 0.5], ["In", "1c", 0.5, 0.5, 0]], "relaxed_in": "r²SCAN", "starting_structure": "a calculated one from the Open Quantum Materials Database"}, "ground_state": {"method": "r²SCAN", "program": "dft", "energy_above_hull_meV_per_atom": 37, "magnetic_order": "antiferromagnetic"}, "notes_on_the_results": {"notes": ["In the calculated order, spins are parallel out to 6.26 Å, and opposed in all of the Ni–Ni pairs at 6.30 Å and in all at 7.70 Å. The real crystal's pattern can be another.", "It isn't an altermagnet, since a translation takes one spin's atoms to the other's, which makes the two spins' bands the same at every k-point. None of the orders that were searched is one."]}}